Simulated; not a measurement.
{"formula": "Y3MgCu3", "space_group": "Cmcm", "property": "electric field gradients and quadrupole couplings", "method": {"name": "r²SCAN", "program": "dft", "known_error": "In our tests on 74 crystals, 83 quadrupole couplings of various elements lay typically 10% from the measured ones, and within 25% four times in five, though small ones can be far off."}, "notes": ["The gradients are for atoms at rest. Vzz is the tensor's principal value of largest size. A coupling is the size of eQVzz/h, for the isotope's tabulated quadrupole moment Q (Stone, IAEA, INDC(NDS)-0833, 2021). A site's number counts its element's sites in the structure's order."], "caution": "Some of these results are doubtful; see the notes after them.", "structure": {"cell": {"a": 4.333, "b": 10.004, "c": 13.904}, "sites": [["Y", "4c", 0, 0.0238, 0.25], ["Y", "8f", 0, 0.306, 0.1049], ["Mg", "4a", 0, 0, 0], ["Cu", "4c", 0, 0.7336, 0.25], ["Cu", "8f", 0, 0.3988, 0.6013]], "relaxed_in": "r²SCAN", "starting_structure": "a calculated one from the Alexandria database"}, "values": {"sites": {"Y1": {"Vzz_1e21_V_per_m2": 3.2, "asymmetry": 0.78}, "Y2": {"Vzz_1e21_V_per_m2": 2.89, "asymmetry": 0.64}, "Mg": {"Vzz_1e21_V_per_m2": 1.5, "asymmetry": 0.36, "isotope": "25Mg", "quadrupole_coupling_size_MHz": 7.21, "highest_NQR_line_MHz": 2.11}, "Cu1": {"Vzz_1e21_V_per_m2": -3.0, "asymmetry": 0.92, "Vzz_axis": "along c", "isotope": "63Cu", "quadrupole_coupling_size_MHz": 15.9, "highest_NQR_line_MHz": 9.04}, "Cu2": {"Vzz_1e21_V_per_m2": 3.56, "asymmetry": 0.05, "Vzz_axis": "at 86° to its shortest bond (to Cu)", "isotope": "63Cu", "quadrupole_coupling_size_MHz": 18.9, "highest_NQR_line_MHz": 9.46}}}, "ground_state": {"method": "r²SCAN", "program": "dft", "energy_above_hull_meV_per_atom": 45, "magnetic_order": "none"}, "notes_on_the_results": {"notes": ["By Löwdin's projections, Cu1's d orbitals hold 9.71 electrons, and dxy + dx²−y² − (dxz + dyz)/2 − dz² is −0.02, with z along the axis of Vzz; Cu2's d orbitals hold 9.73 electrons, and dxy + dx²−y² − (dxz + dyz)/2 − dz² is +0.01, with z along the axis of Vzz. These counts move charge from anions to cations, so they compare only between sites with like neighbours, and to about 0.03 electron. A positive imbalance makes Vzz more positive, but uneven p orbitals, which aren't counted, often outweigh it.", "At Y1, Y2 and Mg, a coarser mesh of k-points may change the gradient by up to a quarter, or by 0.04 × 10²¹ V/m² where it is small.", "Where the asymmetry is near 1, Vzz's sign and axis say little."]}, "run_times": {"this_property": ["r²SCAN single point with electric field gradients, 2 runs (14 atoms): 15 s (324 k-points) and 25 s (768 k-points) on 16 vCPUs (AMD EPYC).", "r²SCAN single point (14 atoms, 324 k-points): 35 s on 16 vCPUs (Intel Xeon).", "Together these used 20 vCPU-minutes."]}}